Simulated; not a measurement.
{"formula": "SrCaPt2Zn", "space_group": "Imm2", "property": "plasma frequency and Fermi velocity", "method": {"name": "r²SCAN", "program": "The DFT code and BoltzTraP2 26.3.1", "known_error": "In our tests on 28 metals, its plasma frequencies missed the measured ones by 13% in the median and were mostly too high, most of all in the magnets Fe and FeSn, at 1.7 and 2.6 times the measured."}, "notes": ["BoltzTraP2 interpolated the bands from 298 irreducible k-points. The sums over the Fermi surface are at 300 K, without spin–orbit coupling. The plasma frequency is Drude's, unscreened. All electrons are taken to have one mean free path λ, which isn't calculated. Correlations that make electrons heavier are left out."], "values": {"plasma_frequency_eV": 4.72, "rms_fermi_velocity_1e5_m_per_s": 6.55, "resistivity_times_mean_free_path_1e-16_ohm_m2": 15.3, "lowest_plasma_frequency_eV": 3.87, "highest_plasma_frequency_eV": 5.52, "resistivity_times_mean_free_path_along_best_axis_1e-16_ohm_m2": 11.4, "resistivity_times_mean_free_path_along_worst_axis_1e-16_ohm_m2": 22.7}, "structure": {"cell": {"a": 4.292, "b": 5.716, "c": 9.025}, "sites": [["Sr", "2a", 0, 0, 0], ["Ca", "2a", 0, 0, 0.3917], ["Pt", "4d", 0, 0.2553, 0.6986], ["Zn", "2b", 0, 0.5, 0.1967]], "relaxed_in": "r²SCAN", "starting_structure": "a calculated one from the Open Quantum Materials Database"}, "ground_state": {"method": "r²SCAN", "program": "dft", "energy_above_hull_meV_per_atom": 11, "magnetic_order": "none"}, "notes_on_the_results": {"notes": ["The plasma frequency is 5.52 eV along a, 4.62 along b and 3.87 along c, with a root mean square of 4.72. On their own k-mesh, these sums have 0.44 states per eV and atom at the Fermi level.", "The resistivity times λ is 11.4 × 10⁻¹⁶ Ω m² along a, 15.7 along b and 22.7 along c, with a harmonic mean of 15.3."]}, "run_times": {"this_property": ["r²SCAN single point with band energies, 3 runs (5 atoms, 480 k-points): from 23 s (bands at 136 k-points) to 40 s (bands at 320 k-points) on 4 vCPUs (AMD EPYC), summing to 99 s.", "BoltzTraP2, band interpolation and Boltzmann transport, 2 runs (5 atoms, 4 bands): 8 s (136 irreducible k-points) and 8 s (298 irreducible k-points) on 4 vCPUs (Intel Xeon).", "Together these used 7.7 vCPU-minutes."]}}